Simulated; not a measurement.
{"material": "amorphous Sn₅₆Si₂₃In₂₁ oxide", "nominal_atomic_percent": {"In": 7.25, "O": 65.46, "Si": 7.94, "Sn": 19.34}, "how_its_cells_were_made": "The learned potential PET-MAD-S 1.6 cooled 6 melts of about 100 atoms (starting temperature 3100 to 4100 K) at 69 to 89 K/ps, with its pressure corrected to DFT's, to 45% of their starting temperature, and then to 300 K in a few ps. VASP, in r²SCAN+rVV10 without spin, then relaxed each glass's atoms and volume at 0 K. Springs kept the hot anions from pairing. So fast a quench leaves more disorder than a real glass has, and the composition may really crystallise or unmix.", "cell": "Number 1 of 6. One cell's values scatter about the glass's.", "atoms_in_the_cell": {"In": 8, "O": 68, "Si": 8, "Sn": 20}, "structure": {"method": "A learned potential's quench, last relaxed in r²SCAN+rVV10 by our DFT code.", "cubic_cell_side_angstrom": 11.208, "positions_angstrom": {"In": [[11.11, 8.73, 2.23], [2.34, 9.89, 7.46], [0.04, 4.92, 9.33], [5.74, 2.37, 6.64], [0.04, 10.81, 9.81], [3.39, 2.54, 1.95], [1.93, 2.5, 7.53], [5.17, 7.71, 3.18]], "O": [[10.26, 7.7, 6.15], [5.48, 8.39, 5.09], [7.61, 3.49, 6.61], [3.14, 6.5, 4.26], [7.52, 6.45, 7.18], [2.56, 0.18, 0.61], [5.37, 0.86, 5.04], [1.07, 1.68, 5.68], [1.12, 10.52, 2.77], [5.99, 0.54, 7.74], [1.25, 8.23, 3.91], [3.6, 10.45, 8.96], [2.37, 4.69, 9.26], [7.47, 0.54, 1.63], [6.49, 7.83, 9.75], [9.81, 10.57, 5.05], [10.41, 3.83, 5.07], [0.69, 5.79, 4.85], [1.46, 1.78, 2.42], [8.53, 5.77, 4.49], [3.91, 2.14, 7.91], [5.79, 9.08, 1.65], [7.86, 0.99, 5.53], [1.09, 9.14, 9.02], [7.31, 10.48, 3.78], [2.07, 7.54, 6.4], [4.56, 4.91, 10.79], [3.6, 10.27, 5.8], [5.39, 10.67, 10.69], [10.16, 1.72, 3.64], [2.24, 6.17, 0.21], [5.27, 8.9, 7.63], [2.49, 3.52, 0.45], [9.86, 5.17, 7.59], [9.23, 8.04, 9.32], [1.19, 0.51, 8.07], [7.57, 2.81, 3.6], [10.12, 7.09, 2.82], [10.58, 5.27, 11.17], [9.46, 2.85, 1.16], [9.81, 1.82, 7.13], [1.08, 10.07, 5.8], [5.23, 3.63, 5.13], [4.48, 5.92, 6.76], [8.27, 8.16, 0.49], [5.34, 5.65, 3.22], [7.48, 9.74, 6.26], [0.25, 2.95, 8.77], [6.84, 3.94, 0.41], [2.5, 3.61, 3.77], [9.78, 1.0, 9.72], [11.15, 0.49, 0.68], [8.96, 3.41, 9.34], [5.01, 2.28, 10.63], [5.34, 2.85, 2.4], [8.06, 5.85, 10.07], [0.58, 8.9, 0.31], [9.55, 10.18, 2.09], [3.38, 7.52, 9.01], [10.23, 10.15, 7.9], [3.59, 9.18, 2.9], [2.35, 4.43, 6.58], [7.54, 7.79, 3.12], [6.23, 3.92, 8.93], [3.6, 8.7, 0.03], [0.79, 6.72, 8.67], [4.44, 0.57, 2.43], [8.19, 5.43, 1.98]], "Si": [[8.64, 6.6, 3.09], [1.71, 7.02, 4.87], [8.23, 10.65, 5.16], [5.67, 3.76, 10.45], [9.96, 2.23, 8.73], [1.29, 0.41, 1.56], [8.01, 7.53, 10.24], [2.92, 4.82, 10.84]], "Sn": [[5.91, 7.3, 6.65], [10.11, 5.8, 5.69], [10.96, 0.19, 6.49], [5.58, 10.36, 6.18], [7.7, 9.48, 1.93], [2.35, 9.89, 4.26], [4.86, 8.91, 9.64], [7.9, 4.78, 8.18], [10.61, 8.2, 7.98], [4.2, 10.25, 1.19], [4.74, 0.86, 9.28], [6.24, 1.14, 3.24], [6.61, 4.31, 2.6], [3.69, 4.74, 5.0], [2.69, 6.1, 7.75], [9.45, 1.04, 1.8], [0.68, 2.77, 4.06], [1.89, 7.86, 10.47], [8.83, 2.64, 5.23], [8.85, 4.42, 0.19]]}}, "density": {"method": "The volume that VASP's r²SCAN+rVV10 gave after the learned potential's quench.", "known_error": "It was 4% from the measured density (root mean square) in 45 oxide glasses and dense films.", "g_per_cm3": 5.43}, "thermal_conductivity": {"method": "Calculated by the harmonic theory of Allen and Feldman, in r²SCAN+rVV10 without spin, by our plane-wave PAW DFT code. That relaxed the cell's atoms again at its volume, to 0.003 eV/Å, and found its force constants by perturbation theory, at 500 eV and Γ. They were interpolated to 4×4×4 wavevectors, with the long-ranged forces of the Born charges. A mode's diffusivity sums its couplings to the others by the heat flux, and we gave that sum's delta function a Gaussian's standard deviation of 1.1 meV, which is four spacings of the lower half of the modes. The modes have Bose–Einstein statistics, and the structure is frozen at every temperature. Anharmonicity, the long free paths of sound waves, any electrons' heat and a film's interfaces are left out.", "known_error": "It usually reads low, and it failed its check on films. For about 55 bulk oxide glasses at room temperature, it gave a median 0.8 of the measured value, and 0.65 to 1.1 for eight in ten. About a quarter of those were measured as diffusivities, which we multiplied by our own heat capacities. For 19 oxide and nitride films the median was 0.8 too, but that range was 0.5 to 1.6, and it predicted the changes between one laboratory's films no better than assuming none. In–Zn and In–Ga–Zn oxides read 0.45 to 0.75, and no oxide of Hf or Zr could be checked. Other temperatures are nearly unchecked, and the cold values can be much lower still, as Si₃N₄'s was at 100 K.", "at_300_k_w_per_m_k": 0.625, "along_x_y_and_z_at_300_k_w_per_m_k": [0.628, 0.632, 0.616], "by_temperature_w_per_m_k": {"100 K": 0.371, "150 K": 0.478, "200 K": 0.546, "250 K": 0.593, "300 K": 0.625, "400 K": 0.665, "500 K": 0.688, "600 K": 0.702}}, "dielectric_response": {"method": "Perturbation theory in r²SCAN+rVV10 by our DFT code, on a shifted 2×2×2 mesh, with the ions' part from the harmonic modes at Γ. One soft mode can dominate that part in a cell.", "known_error": "These weren't themselves checked against measurements. In 356 oxide cells both constants were a median 2% above those of a method in VASP, whose static constant erred by about 25% against measured oxides. That one was 1.6 to 1.8 times too high for five of nine films with much La or Zr, and only 0.4 to 0.6 of the four highest measured constants, those of Nb₂O₅, SrTa₂O₆, LaLuO₃ and a bismuth borate.", "electronic_dielectric_constant": 3.64, "static_dielectric_constant": 11.8, "mean_born_charges_e": {"In": 3.28, "O": -1.94, "Si": 3.33, "Sn": 3.95}}, "run_times": ["r²SCAN+rVV10 relaxation, perturbation theory with a field and Allen–Feldman sums in our DFT code (104 atoms): 670 s on 16 vCPUs (AMD EPYC)."]}